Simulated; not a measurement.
{"formula": "Rh5PtGa4", "space_group": "P4/mmm", "property": "magnetic ground state among collinear orders", "method": {"name": "r²SCAN", "program": "dft", "known_error": "On metals with no moment on V to Ni or in an f shell in our tests, it told rightly whether a magnet has a net moment or is an antiferromagnet in 4 of 7, gave moments to 7 of 18 that have no magnetic order, and made weak magnets' moments several times too large. Its competing phases and elements may have used any of our builds. Put on one zero, their energies agreed within 0.13 meV per atom in nine of ten, but about one magnetic run in fifty ended in another state."}, "notes": ["The moments are spins alone, and a site's is that within a sphere whose radius is about 0.4 of its atom's shortest bond.", "A label such as Rh3 counts that element's sites, in the structure's order.", "The values with spin–orbit coupling rest on a further run, with no atom moved and the spins started along c. All the others leave it out."], "caution": "Some of these results are doubtful; see the notes after them.", "structure": {"cell": {"a": 2.961, "c": 15.717}, "sites": [["Rh", "1a", 0, 0, 0], ["Rh", "2g", 0, 0, 0.191], ["Rh", "2g", 0, 0, 0.3811], ["Pt", "1d", 0.5, 0.5, 0.5], ["Ga", "2h", 0.5, 0.5, 0.0974], ["Ga", "2h", 0.5, 0.5, 0.2933]], "relaxed_in": "r²SCAN", "starting_structure": "a calculated one from the Alexandria database"}, "values": {"magnetic_order": "ferromagnetic", "kind_of_order_is_decided_in_this_method": false, "net_moment_μB_per_formula_unit": 0.6, "magnetisation_T": 0.051, "site_moments_μB": {"Rh3": 0.22, "Pt": 0.18}, "spin_polarisation_at_fermi_level_percent": -27, "with_spin_orbit": {"sizes_of_spin_moments_μB": {"Rh": 0.02, "Pt": 0.03}, "net_spin_moment_μB_per_formula_unit": 0.09}, "without_it_on_the_same_k_points": {"sizes_of_spin_moments_μB": {"Rh": {"from": 0.0, "to": 0.21}, "Pt": 0.19}, "net_spin_moment_μB_per_formula_unit": 0.59}, "list_of_orders": [{"order": "parallel spins", "energy_meV_per_magnetic_atom": 0}, {"order": "spins opposed in all of the Rh3–Rh3 pairs at 11.98 Å", "energy_meV_per_magnetic_atom": 0.1}, {"order": "no moments", "energy_meV_per_magnetic_atom": 0.3}]}, "ground_state": {"method": "r²SCAN", "program": "dft", "energy_above_hull_meV_per_atom": 29}, "notes_on_the_results": {"notes": ["By their coarse meshes of k-points, the list's energies can be several meV off.", "The polarisation is averaged over about 0.1 eV, and is negative since it favours the minority spin.", "The magnetic order is undecided, since the lowest states are too close to rank with confidence. One of them has opposed spins and no net moment, and the values are for another. DFT often gives a metal weak moments that the real one lacks, so this one's may not be real.", "This is the lowest state found from 14 collinear starts. The list's distances and energies, per magnetic atom, are from rougher runs with fewer k-points, on the structure relaxed from parallel spins. With the full k-points, and relaxed only where that promised a gain, the best other state lies 0.1 meV per magnetic atom higher. The atoms that count as magnetic here are 2/5 of the Rh and all of the Pt."]}}